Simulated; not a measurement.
{"formula": "BaMnSbF", "space_group": "P4/nmm", "property": "refractive index and optical absorption", "method": {"name": "r²SCAN+rVV10 by independent particles, moved to HSE06's gap, without excitons, local fields, phonons or spin–orbit coupling", "program": "dft", "known_error": "We have no test on magnets, and in our tests on 54 other crystals with direct gaps over 1.2 eV, it missed the refractive index measured below the gap by 3% on average."}, "notes": ["In a magnet one shift for all transitions is crude, and those within an ion's own shell, which colour many such crystals, are missing. If p, d or f levels of Sb form a band edge, spin–orbit coupling mixes them, which can shrink the spread between polarisations.", "Spin–orbit coupling, which is left out, narrows the band gap by an estimated 0.10 eV, and may move the onsets by as much.", "The onsets share the error of HSE06's gap. We have no test on such magnets, and in our tests on 44 magnetic insulators of 3d metals HSE06 missed the measured gap by 0.7 eV on average.", "The remaining notes are on the crystal's structure and ground state.", "Without a U, the gap in r²SCAN+rVV10 of a compound with moments on an open d shell can be several times too narrow.", "With spin–orbit coupling a gap in r²SCAN+rVV10 is usually too narrow, so it needn't be nearer the real one than the gap without.", "r²SCAN+rVV10 can choose the wrong magnetic order, or give one to a crystal that really has none."], "caution": "Some of these results are doubtful; see the notes after them.", "values": {"refractive_index_at_long_wavelengths": 2.74, "electronic_permittivity": 7.51, "refractive_index_at_589_nm": 3.11, "refractive_index_at_589_nm_by_polarisation": {"across c": 3.2, "along c": 2.93}, "birefringence_at_long_wavelengths": 0.288, "birefringence_at_589_nm": 0.277, "abbe_number": null, "onset_of_direct_absorption_at_1_per_μm_eV": 1.56, "onset_above_band_gap_eV": 0.01, "onset_of_direct_absorption_at_10_per_μm_eV": 2.43, "direct_absorption_at_589_nm_per_μm": 3.7, "efficiency_of_an_ideal_solar_cell_0.5_μm_thick_by_direct_absorption_percent": 30.4}, "structure": {"origin_choice": 2, "cell": {"a": 4.46, "c": 9.724}, "sites": [["Ba", "2c", 0.25, 0.25, 0.3535], ["Mn", "2a", 0.75, 0.25, 0], ["Sb", "2c", 0.25, 0.25, 0.8338], ["F", "2b", 0.75, 0.25, 0.5]], "relaxed_in": "r²SCAN+rVV10", "starting_structure": "a calculated one from the Materials Project"}, "ground_state": {"method": "r²SCAN+rVV10", "program": "dft", "energy_above_hull_meV_per_atom": 0, "magnetic_order": "antiferromagnetic"}, "notes_on_the_results": {"notes": ["Every transition is moved up by 0.44 eV, which makes the least direct gap 1.55 eV, as in HSE06. That is also its band gap.", "The transition across r²SCAN+rVV10's least direct gap, at Γ, is allowed: its Kane energy 2|p|²/m is 1.7 eV, as a mean over polarisations (2.6 across c and 0.00 along c). That is summed over the 2 transitions within about 0.03 eV of the lowest.", "Some polarisation reaches 1 per μm at 1.55 eV, and at 2.21 eV all of them do, a spread of 0.65 eV. By axis, it is first reached at 1.55 eV across c and 2.21 eV along c.", "Up to 9 eV, the mean ε₂, smoothed, has 6 peaks, of which the lowest in energy and the most prominent are 1.6 at 1.8 eV, 8.5 at 2.9 eV, 9.8 at 3.4 eV and 8.6 at 5.8 eV.", "Light of 589 nm lies above the direct gap, so the index there is the real part of a complex one, which we haven't tested and which can change fast with the wavelength. The mean index rises by 0.5224 from 656 to 486 nm, for an Abbe number of 4.1, which doesn't count, since the crystal absorbs at or near those wavelengths.", "Sunlight (AM1.5G) offers 27.3 mA/cm² above the band gap of 1.55 eV, of which a film 500 nm thick on a mirror, with no reflection at its front, absorbs 26.4. With only the radiative loss of a perfect absorber with that gap, a film's efficiency would be 30.4%."]}, "run_times": {"this_property": ["HSE06 single point with band energies (8 atoms, 75 k-points, bands at 1 k-point, spin-polarised): 2.1 min on 16 vCPUs (AMD EPYC).", "PBEsol+U single point (8 atoms, 16 k-points, spin-polarised): 4 s on 4 vCPUs (AMD EPYC).", "HSE06 single point (8 atoms, 75 k-points, spin-polarised): 60 s on 16 vCPUs (AMD EPYC).", "r²SCAN+rVV10 single point with independent-particle optics, 2 runs (8 atoms, 196 k-points, spin-polarised): 36 s (1 k-point for the optics, 33 empty bands) and 6.8 min (57 empty bands) on 4 vCPUs (AMD EPYC).", "Together these used 80 vCPU-minutes."]}}